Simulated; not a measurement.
{"formula": "UB4", "space_group": "P4/mbm", "property": "plasma frequency and Fermi velocity", "method": {"name": "r²SCAN", "program": "The DFT code and BoltzTraP2 26.3.1", "known_error": "In our tests on 28 metals, its plasma frequencies missed the measured ones by 13% in the median and were mostly too high, most of all in the magnets Fe and FeSn, at 1.7 and 2.6 times the measured."}, "notes": ["BoltzTraP2 interpolated the bands from 1176 irreducible k-points. The sums over the Fermi surface are at 300 K, without spin–orbit coupling, averaged over magnetic domains. The plasma frequency is Drude's, unscreened. All electrons are taken to have one mean free path λ, which isn't calculated. Correlations that make electrons heavier are left out.", "In reality an actinide's 5f bands are much changed by spin–orbit coupling and by correlation, which are left out, so these figures are only a rough guide wherever those bands reach the Fermi level.", "These are the figures of the magnetic order that is given, and can change much with that order.", "The remaining notes are on the crystal's structure and ground state.", "A partly filled 5f shell has several states in r²SCAN, and a calculation can end in one that is up to 0.1 eV per atom above the lowest, with another gap and another ranking of the magnetic orders. In our tests, r²SCAN's volumes for metals with moments on uranium ran from 4% too small to 7% too large.", "DFT can miss strong correlation in the 5f bands of uranium, so the real states at the Fermi level may be quite different.", "r²SCAN can give a metal moments that are too large, or that the real one lacks, and can choose the wrong order."], "caution": "Some of these results are doubtful; see the notes after them.", "structure": {"cell": {"a": 7.096, "c": 4.013}, "sites": [["U", "4g", 0.1887, 0.6887, 0], ["B", "4e", 0, 0, 0.2004], ["B", "4h", 0.4122, 0.9122, 0.5], ["B", "8j", 0.0377, 0.1774, 0.5]], "relaxed_in": "r²SCAN", "starting_structure": "a measured one from the Crystallography Open Database"}, "values": {"plasma_frequency_eV": 0.4, "rms_fermi_velocity_1e5_m_per_s": 1.02, "resistivity_times_mean_free_path_1e-16_ohm_m2": 367, "lowest_plasma_frequency_eV": 0.39, "highest_plasma_frequency_eV": 0.4, "resistivity_times_mean_free_path_along_best_axis_1e-16_ohm_m2": 356, "resistivity_times_mean_free_path_along_worst_axis_1e-16_ohm_m2": 374}, "ground_state": {"method": "r²SCAN", "program": "dft", "energy_above_hull_meV_per_atom": 0, "magnetic_order": "antiferromagnetic"}, "notes_on_the_results": {"notes": ["The plasma frequency is 0.40 eV in the ab plane and 0.39 along c, with a root mean square of 0.40. On their own k-mesh, these sums have 0.060 states per eV and atom at the Fermi level.", "The resistivity times λ is 374 × 10⁻¹⁶ Ω m² in the ab plane and 356 along c, with a harmonic mean of 367.", "In this method it has few carriers, whose number rests on a slight overlap of the bands, so these figures are only rough.", "The remaining notes are on the crystal's structure and ground state.", "The ground state's moments on uranium are the spins alone, without the orbital moments that spin–orbit coupling brings. The real moments on uranium, and their order, may be quite different, and in many such metals they vanish.", "In its magnetic order, a distortion strains the crystal by up to 0.2% and shifts atoms by up to 0.01 Å, which is averaged out in the structure that is given.", "Spin–orbit coupling takes the ground state's density of states at the Fermi level from 0.11 to 0.22 per eV per atom."]}, "run_times": {"this_property": ["r²SCAN single point with band energies, 8 runs (20 atoms, 450 k-points, spin-polarised): from 4.6 min (bands at 72 k-points) to 6.3 min (bands at 425 k-points) on 16 vCPUs (AMD EPYC), summing to 44 min.", "BoltzTraP2, band interpolation and Boltzmann transport, 4 runs (20 atoms, 20 bands): from 4 s (72 irreducible k-points) to 16 s (1,176 irreducible k-points) on 4 vCPUs (AMD EPYC), summing to 31 s.", "Together these used 12 vCPU-hours."]}}